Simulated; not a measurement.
{"step": "chd* → cyclo[CH2CHCHCHCHCH]* + H*", "abbreviations": {"chd": "1,3-cyclohexadiene, C6H8"}, "face": "Pt(111)", "about": "Part of a network of reactions for the thermal atomic layer deposition of Pt on itself. The slab was cut from the crystal at rev-vdW-DF2's lattice (a = 3.954 Å), and is 6.8 Å thick, with its lowest 50% of atoms held. In rev-vdW-DF2's tests of this slab with Cl, CO and an adatom, a finer k-mesh than the energies' moved an energy of adsorption by up to 0.02 eV (1.5%), a wider cell (where the site was the same) by 0.03 eV (1.7%), and more held layers by 0.04 eV (2.7%), where the percentages are of those energies' mean size.", "method": "Plane-wave PAW DFT in our DFT code. rev-vdW-DF2 made the structures and vibrations, from starts that learned potentials proposed, and r²SCAN+rVV10, optB88-vdW and RPBE are single points on those structures. optB88-vdW is close kin to rev-vdW-DF2, so their agreement shows little, and RPBE has no dispersion, so it binds large fragments too weakly. A star marks what is adsorbed. Each fragment is alone in its cell on a clean face, where a film that grows is crowded and rough. Energies are electronic, with no zero-point energy unless they say so. The slab is Pt76, with its lowest 38 atoms held, in a cell of 1.29 nm² by 25 Å, with a dipole correction. Its k-mesh is 2×2 shifted for structures and 3×3 shifted for energies, which are extrapolated from a Gaussian smearing of 0.2 eV. Each energy had a search for lower electronic states. rev-vdW-DF2's also tested for a magnet, and the other methods have spin only where it found one. Wavenumbers are with the slab held still, so by the reduced mass the stretch of a bond to one of its atoms is too low, by up to about half where that atom is much the lighter. Reactants and products are each at their lowest found, and apart, from runs that aren't among those timed here. Free molecules and solids were relaxed in rev-vdW-DF2 too, in cells and meshes of their own, and each method has one cutoff for them and the slab. Atoms count as bonded within 1.22 times the sum of their covalent radii plus 0.1 Å, and hollows of different stacking aren't told apart.", "search": "The learned potential PET-MAD began 18 scans and 40 guesses with the bonds half made, and refined the lowest, which it also tried at 24 other places. Another learned potential climbed from 32 copies of the lowest tops. DFT tried 4 of the lowest paths, and a lower one may exist. Moves between sites and conformers are taken to be faster than the step. One calculator jumped between all these structures, which is the likely cause of any warning on its trajectory's energy.", "known_errors": ["Against 15 barriers of small molecules on Ru, Rh, Ir and NiAl, derived from measurements (three are those of functionals that match molecular beams, one of them RPBE), the mean absolute error was 0.41 eV (46% of the mean size) in rev-vdW-DF2, 0.50 (55%) in r²SCAN+rVV10, 0.35 (39%) in optB88-vdW and 0.16 (18%) in RPBE. On average rev-vdW-DF2 put the 7 from the gas 0.56 eV (77%) too low, the 5 splittings on the surface 0.29 eV (31%) too low and the 3 recombinations 0.28 eV (22%) too high. In rev-vdW-DF2, 29 differences between them of over 0.2 eV (0.87 on average) were 58% off, and 86% had the right sign. So rev-vdW-DF2 missed our pass mark (0.2 eV and 25%, with differences under 50% off and 85% right in sign). RPBE met it. Trends between faces are barely tested. No measured case had a halogen, a precursor or a large ligand, or was on Mo or a silicide.", "A random 162 steps were searched again on PET-MAD alone, about three times as hard and from another seed. In rev-vdW-DF2 its top was over 0.1 eV lower (about 14% of a typical barrier) in 24, and that much higher in 11. Only 10 of the lower ones were converged saddles that lead to the products, and those were at most 0.5 eV lower.", "As a test of the program alone, VASP made r²SCAN+rVV10 single points on the same structures for 1099 steps of smaller fragments without spin. Its barriers differed from our DFT code's by a mean 0.004 eV (0.6% of their mean size), and by at most 0.03."], "outcome": "The top is a saddle that was converged on DFT's forces, with a negative curvature along its mode. DFT relaxations from its two sides gave the structures before and after it. Those could stop at 0.05 eV/Å, so either may be a shelf and no true minimum.", "top_above_the_reactants_eV": {"rev-vdW-DF2": 0.64, "r²SCAN+rVV10": 0.6, "optB88-vdW": 0.75, "RPBE": 0.81, "range": "0.21 eV, 30% of their mean size (0.15 eV without RPBE)"}, "top_above_the_free_molecule_eV": {"rev-vdW-DF2": -1.79, "r²SCAN+rVV10": -2.32, "optB88-vdW": -1.57, "RPBE": 0.07, "range": "2.39 eV, 166% of their mean size (0.75 eV without RPBE)", "signs": "differ, but only by RPBE's"}, "reaction_energy_eV": {"rev-vdW-DF2": -0.36, "r²SCAN+rVV10": -0.49, "optB88-vdW": -0.24, "RPBE": -0.14, "range": "0.35 eV, 114% of their mean size (0.25 eV without RPBE)", "signs": "agree"}, "rates": {"about": "By transition-state theory, at kT/h over the highest in free energy of the top and the two sides, with no tunnelling, diffusion or count of equivalent paths. Where two fragments meet, a constant is per site, and is to be multiplied by both coverages. The adsorbate's atoms vibrate harmonically on a rigid slab, with imaginary modes and those under 50 cm⁻¹ raised to that, which understates the entropy of what is loosely bound.", "°C": [200, 300, 400], "forward": {"rev-vdW-DF2_zero_point_change_to_the_top_eV": -0.13, "rev-vdW-DF2_prefactor_over_the_top_at_300_°C_per_s": "6.3e+12", "log10_rate_constant_per_s": {"rev-vdW-DF2": [7.2, 8.3, 9.0], "r²SCAN+rVV10": [7.7, 8.7, 9.3], "optB88-vdW": [6.1, 7.4, 8.2], "RPBE": [5.5, 6.8, 7.7], "range": [2.2, 1.9, 1.6], "range_without_RPBE": [1.6, 1.3, 1.1]}}, "backward": {"rev-vdW-DF2_zero_point_change_to_the_top_eV": 0.02, "rev-vdW-DF2_prefactor_over_the_top_at_300_°C_per_s": "1.5e+13", "log10_rate_constant_per_s": {"rev-vdW-DF2": [2.3, 4.2, 5.6], "r²SCAN+rVV10": [1.3, 3.5, 4.9], "optB88-vdW": [2.4, 4.3, 5.6], "RPBE": [2.7, 4.6, 5.9], "range": [1.4, 1.1, 1.0], "range_without_RPBE": [1.1, 0.8, 0.7]}}, "from_the_gas": {"about": "Of an ideal gas that is trapped at every collision, and then either leaves or takes this step, on 15 sites a nm².", "collisions_per_site_and_s_at_10_Pa": [9000.0, 8200.0, 7600.0], "log10_chance_per_collision": {"rev-vdW-DF2": [0.0, 0.0, 0.0], "r²SCAN+rVV10": [0.0, 0.0, 0.0], "optB88-vdW": [0.0, 0.0, 0.0], "RPBE": [-5.9, -5.8, -5.7], "range": [5.9, 5.8, 5.7], "range_without_RPBE": [0.0, 0.0, 0.0]}}}, "in_rev-vdW-DF2": {"apart": {"chd*": "C to 1 Pt (×4)", "cyclo[CH2CHCHCHCHCH]*": "C to 1 Pt (×5)", "H*": "H to 3 Pt"}, "along_the_path": {"before": {"eV_against_the_top_on_the_structures_mesh": -0.64, "parting_C7–H9_Å": 1.12, "bonded": "C to 1 Pt (×4)"}, "top": {"eV_against_the_top_on_the_structures_mesh": 0.0, "parting_C7–H9_Å": 1.53, "bonded": "C to 1 Pt (×5); H to 1 Pt"}, "after": {"eV_against_the_top_on_the_structures_mesh": -0.89, "parting_C7–H9_Å": 2.76, "bonded": "C to 1 Pt (×5); H to 3 Pt"}}, "at_the_top": {"bonds_to_the_slab_Å": {"C1–Pt(s)": [2.17], "C3–Pt(s)": [2.2], "C5–Pt(s)": [2.16], "C7–Pt(s)": [2.38], "H9–Pt(s)": [1.6], "C13–Pt(s)": [2.09]}, "own_bonds_Å": {"C1–C3": 1.47, "C3–C5": 1.44, "C5–C7": 1.49, "C7–C10": 1.52, "C1–C13": 1.5, "C10–C13": 1.52}, "bader_charge_e": 0.25, "bader_charges_e": {"C1": -0.04, "C3": -0.05, "C5": -0.04, "C7": -0.04, "C10": 0.06, "C13": -0.04}, "work_function_eV": {"clean": 5.95, "with_it": 4.7}, "d_band_centre_of_the_bonded_atoms_when_clean_eV": -2.18, "largest_move_of_a_slab_atom_Å": 0.19, "wavenumbers_cm-1": "805i 131 143 161 245 316 372 409 440 515 541 556 600 787 807 831 853 892 905 927 975 1019 1055 1064 1117 1144 1173 1220 1284 1311 1324 1358 1381 1402 2085 2844 2950 2968 2979 2989 3044 3055", "structure_Å": "C1 0.00 0.00 2.10; H2 0.46 -0.79 2.72; C3 0.66 1.31 2.16; H4 1.71 1.34 2.47; C5 -0.07 2.55 2.17; H6 0.48 3.45 2.45; C7 -1.54 2.59 2.41; H8 -1.76 3.38 3.14; H9 -2.65 3.36 1.69; C10 -2.11 1.25 2.83; H11 -1.88 1.13 3.91; H12 -3.20 1.22 2.74; C13 -1.50 0.06 2.09; H14 -1.94 -0.89 2.42; Pt(s) 0.66 -0.74 0.17; Pt(s) 0.46 2.10 0.12; Pt(s) -2.18 3.12 0.18; Pt(s) -1.91 0.24 0.05"}}, "notes": ["No barrier was sought between the gas and its adsorbed state."], "run_times": ["a search for a fragment's poses with the learned potential PET-MAD (90 atoms): 508 s on 16 vCPUs (Intel Xeon).", "a search for a step's saddles with the learned potential PET-MAD (90 atoms): 1,195 s on 16 vCPUs (AMD EPYC).", "rev-vdW-DF2 search for a saddle and its ends in our DFT code, with the learned potential PET-MAD choosing the steps, 2 runs (90 atoms): 746 to 4,540 s each on 16 vCPUs (AMD EPYC, Intel Xeon).", "rev-vdW-DF2 relaxation of a slab in our DFT code (76 atoms): 85 s on 16 vCPUs (Intel Xeon).", "rev-vdW-DF2 single point on a slab in our DFT code, with a search for lower electronic states, 3 runs (76 to 90 atoms): 26 to 482 s each on 16 vCPUs (AMD EPYC).", "r²SCAN+rVV10 single point on a slab in our DFT code, with a search for lower electronic states, 2 runs (76 to 90 atoms): 201 to 273 s each on 16 vCPUs (AMD EPYC).", "optB88-vdW single point on a slab in our DFT code, with a search for lower electronic states, 2 runs (76 to 90 atoms): 85 to 106 s each on 16 vCPUs (AMD EPYC).", "RPBE single point on a slab in our DFT code, with a search for lower electronic states, 2 runs (76 to 90 atoms): 60 to 88 s each on 16 vCPUs (AMD EPYC, Intel Xeon).", "searches for saddles and their ends with a learned potential, and not DFT (90 atoms): 16 s on one shared H100.", "rev-vdW-DF2 force constants of an adsorbate by finite differences in our DFT code, 3 runs (90 atoms): 580 to 2,642 s each on 16 vCPUs (AMD EPYC, Intel Xeon)."]}